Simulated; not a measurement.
{"formula": "Cu5ZnAl2", "space_group": "I4_1/amd", "property": "plasma frequency and Fermi velocity", "method": {"name": "r²SCAN", "program": "The DFT code and BoltzTraP2 26.3.1", "known_error": "In our tests on 28 metals, its plasma frequencies missed the measured ones by 13% in the median and were mostly too high, most of all in the magnets Fe and FeSn, at 1.7 and 2.6 times the measured."}, "notes": ["BoltzTraP2 interpolated the bands from 13022 irreducible k-points. The sums over the Fermi surface are at 300 K, without spin–orbit coupling. The plasma frequency is Drude's, unscreened. All electrons are taken to have one mean free path λ, which isn't calculated. Correlations that make electrons heavier are left out."], "values": {"plasma_frequency_eV": 8.34, "rms_fermi_velocity_1e5_m_per_s": 12.2, "resistivity_times_mean_free_path_1e-16_ohm_m2": 8.78, "lowest_plasma_frequency_eV": 8.23, "highest_plasma_frequency_eV": 8.4, "resistivity_times_mean_free_path_along_best_axis_1e-16_ohm_m2": 8.65, "resistivity_times_mean_free_path_along_worst_axis_1e-16_ohm_m2": 9.03}, "structure": {"origin_choice": 2, "cell": {"a": 5.791, "c": 11.788}, "sites": [["Cu", "4a", 0, 0.75, 0.125], ["Cu", "16f", 0.2489, 0, 0], ["Zn", "4b", 0, 0.25, 0.375], ["Al", "8e", 0, 0.25, 0.1238]], "relaxed_in": "r²SCAN", "starting_structure": "a calculated one from the Open Quantum Materials Database"}, "ground_state": {"method": "r²SCAN", "program": "dft", "energy_above_hull_meV_per_atom": 23, "magnetic_order": "none"}, "notes_on_the_results": {"notes": ["The plasma frequency is 8.40 eV in the ab plane and 8.23 along c, with a root mean square of 8.34. On their own k-mesh, these sums have 0.22 states per eV and atom at the Fermi level.", "The resistivity times λ is 8.65 × 10⁻¹⁶ Ω m² in the ab plane and 9.03 along c, with a harmonic mean of 8.78."]}, "run_times": {"this_property": ["r²SCAN single point with band energies, 39 runs (16 atoms, 245 k-points): from 9 s (bands at 46 k-points) to 2.0 min (bands at 686 k-points) on 16 vCPUs (Intel Xeon), summing to 30 min.", "BoltzTraP2, band interpolation and Boltzmann transport, 5 runs (16 atoms): from 14 s (7 bands, 46 irreducible k-points) to 35 s (8 bands, 1,590 irreducible k-points) on 4 vCPUs (AMD EPYC), summing to 95 s.", "BoltzTraP2, band interpolation and Boltzmann transport, 2 runs (16 atoms, 8 bands): 99 s (4,641 irreducible k-points) and 16 min (13,022 irreducible k-points) on 32 vCPUs.", "Together these used 18 vCPU-hours."]}}